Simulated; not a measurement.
{"formula": "BaSrMgAsP", "space_group": "Cmc2_1", "property": "effective masses", "method": {"name": "r²SCAN+rVV10 without spin–orbit coupling or phonons, as the bare bands' conductivity masses, averaged over each edge's carriers at 300 K", "program": "The DFT code and BoltzTraP2 26.3.1", "known_error": "In our tests against HSE06 with spin–orbit coupling, r²SCAN's mean masses were 8% off for the electrons of 12 semiconductors and 13% off for the holes of nine, which were mostly too light."}, "notes": ["A carrier's mass is the harmonic mean over directions.", "The distance to the next band is the least at one k-point, among the states within 0.1 eV of the edge.", "Coordinates of k are in the reciprocal axes of the conventional cell.", "The remaining notes are on the crystal's structure and ground state.", "The gap in r²SCAN+rVV10 is typically 20 to 30% too narrow, by our tests."], "values": {"electron_mass_mₑ": 0.54, "electron_masses_by_direction_mₑ": {"along a": 0.29, "along b": 0.92, "along c": 1.1}, "electron_density_of_states_mass_mₑ": 0.63, "effective_density_of_conduction_states_at_300_K_per_cm3": 1.3e+19, "conduction_bottom_at": "zone-boundary point k = (0, 1, 0)", "distance_to_the_next_conduction_band_eV": 0.64, "hole_mass_mₑ": 0.88, "hole_masses_by_direction_mₑ": {"along a": 0.48, "along b": 1.2, "along c": 2.0}, "hole_density_of_states_mass_mₑ": 1.0, "effective_density_of_valence_states_at_300_K_per_cm3": 2.6e+19, "valence_top_at": "Γ", "distance_to_the_next_valence_band_eV": 0.01}, "structure": {"cell": {"a": 4.418, "b": 16.232, "c": 8.15}, "sites": [["Ba", "4a", 0, 0.0512, 0], ["Sr", "4a", 0, 0.1989, 0.3358], ["Mg", "4a", 0, 0.4055, 0.1371], ["As", "4a", 0, 0.1793, 0.705], ["P", "4a", 0, 0.446, 0.8109]], "relaxed_in": "r²SCAN+rVV10", "starting_structure": "a calculated one from the Open Quantum Materials Database"}, "ground_state": {"method": "r²SCAN+rVV10", "program": "dft", "energy_above_hull_meV_per_atom": 57, "magnetic_order": "none"}, "run_times": {"this_property": ["r²SCAN+rVV10 single point with band energies, 6 runs (10 atoms, 45 k-points): from 8 s (bands at 45 k-points) to 22 s (bands at 158 k-points) on 16 vCPUs (AMD EPYC), summing to 90 s.", "BoltzTraP2, band interpolation and Boltzmann transport (10 atoms, 6 bands, 637 irreducible k-points): 17 s on 4 vCPUs (AMD EPYC).", "Together these used 25 vCPU-minutes."]}}